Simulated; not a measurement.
{"formula": "Sr3InCrO6", "space_group": "R-3c", "property": "Raman spectrum", "method": {"name": "harmonic modes at Γ, from force constants by displacements in r²SCAN+U, and Raman tensors by perturbation theory in PBEsol, with Placzek's formula for a powder's areas at 532 nm and 300 K, off resonance", "program": "The DFT code, with our own scripts for the modes, their symmetries and their areas", "known_error": "In our tests on 11 magnets with a gap, ten of them with a U, half of 62 measured Raman lines were met within 1.2%, and nine in ten within 3.8%."}, "notes": ["Strongest means of largest area. Widths aren't calculated, and a narrow line may stand taller.", "At third order the DFT code takes a magnet only in a GGA without a U, whose gap is usually far too narrow, and the response may then be several times too large. So the lines' areas, the permittivity and any longitudinal frequency are unsettled, and nothing that rests on them counts as a value.", "Only a few kinds of bond are examined in naming a mode's motion, so it may also stretch others.", "Scattering by magnons is left out.", "The remaining notes are on the crystal's structure and ground state.", "In our tests on oxides, the gap in r²SCAN with a U missed measured ones by 0.5 eV on average, and was about as often too wide as too narrow.", "r²SCAN+U can choose the wrong magnetic order, or give one to a crystal that really has none."], "caution": "Some of these results are doubtful; see the notes after them.", "structure": {"cell": {"a": 9.693, "c": 11.171}, "sites": [["Sr", "18e", 0.366, 0, 0.25], ["In", "6a", 0, 0, 0.25], ["Cr", "6b", 0, 0, 0], ["O", "36f", 0.0206, 0.1728, 0.3886]], "relaxed_in": "r²SCAN+U (U = 1 eV on Cr)", "starting_structure": "a calculated one from the Materials Cloud three-dimensional crystals database, as copied in the data set Massive Atomic Diversity"}, "values": {"lines_allowed_by_symmetry": 14, "strongest_line_cm-1": null, "strongest_line_percent_of_area": null, "strongest_line_efficiency_1e-9_per_cm_per_sr": null, "total_efficiency_1e-9_per_cm_per_sr": null, "lines": [{"frequency_cm-1": 105, "symmetry": "Eg", "area_percent_of_strongest": null, "kinetic_energy_and_motion": "In 62%, Sr 30%"}, {"frequency_cm-1": 125, "symmetry": "A1g", "area_percent_of_strongest": null, "kinetic_energy_and_motion": "Sr 100%"}, {"frequency_cm-1": 127, "symmetry": "Eg", "area_percent_of_strongest": null, "kinetic_energy_and_motion": "Sr 90%"}, {"frequency_cm-1": 157, "symmetry": "Eg", "area_percent_of_strongest": null, "kinetic_energy_and_motion": "Sr 91%"}, {"frequency_cm-1": 200, "symmetry": "Eg", "area_percent_of_strongest": null, "kinetic_energy_and_motion": "Sr 82%"}, {"frequency_cm-1": 220, "symmetry": "A1g", "area_percent_of_strongest": null, "kinetic_energy_and_motion": "O 100%"}, {"frequency_cm-1": 267, "symmetry": "Eg", "area_percent_of_strongest": null, "kinetic_energy_and_motion": "O 96%"}, {"frequency_cm-1": 296, "symmetry": "Eg", "area_percent_of_strongest": null, "kinetic_energy_and_motion": "O 86%"}, {"frequency_cm-1": 372, "symmetry": "Eg", "area_percent_of_strongest": null, "kinetic_energy_and_motion": "O 99%"}, {"frequency_cm-1": 410, "symmetry": "Eg", "area_percent_of_strongest": null, "kinetic_energy_and_motion": "O 99%"}, {"frequency_cm-1": 469, "symmetry": "Eg", "area_percent_of_strongest": null, "kinetic_energy_and_motion": "O 100%; stretches Cr–O"}, {"frequency_cm-1": 491, "symmetry": "A1g", "area_percent_of_strongest": null, "kinetic_energy_and_motion": "O 100%"}, {"frequency_cm-1": 504, "symmetry": "Eg", "area_percent_of_strongest": null, "kinetic_energy_and_motion": "O 99%; stretches Cr–O"}, {"frequency_cm-1": 592, "symmetry": "A1g", "area_percent_of_strongest": null, "kinetic_energy_and_motion": "O 100%; stretches Cr–O"}], "optical_modes_by_where_symmetry_allows_them": {"Raman": "4A1g + 10Eg", "infrared": "6A2u + 11Eu", "neither Raman nor infrared": "5A1u + 6A2g"}, "mean_electronic_permittivity_in_PBEsol": null}, "ground_state": {"method": "r²SCAN+U", "program": "dft", "energy_above_hull_meV_per_atom": 0, "magnetic_order": "antiferromagnetic"}, "notes_on_the_results": {"notes": ["By the unsettled areas, the line of largest area, at 491 cm⁻¹ and of symmetry A1g, has an efficiency of 1010 × 10⁻⁹ per cm and steradian, and 61% of the area of all the lines. Together, they have 1661 × 10⁻⁹ per cm and steradian.", "In the vibration at 491 cm⁻¹, with the largest move of an atom taken as 0.1 Å, the first-order changes of length include +0.04 Å for Cr–O (2.02 Å long), −0.09 Å for In–O (2.22 Å long) and −0.04 to +0.10 Å for Sr–O (2.51 to 2.72 Å long, and changing most at 2.64).", "With a least direct gap of only 1.33 eV in PBEsol, the Raman strengths are rough, and in our test a gap of 1.2 eV gave ZnO the wrong strongest line. They grow fast as a gap narrows, so any error in the gap shows in them, and a laser of 2.33 eV that is near the real gap, or above it, gives other strengths, by resonance.", "A separate calculation of its harmonic spectrum, by frozen waves, found no imaginary mode at its own wavevectors."]}, "run_times": {"this_property": ["r²SCAN+U finite-difference Γ-point phonons with their ground state (22 atoms, 54 k-points, spin-polarised): 10 min on 16 vCPUs (AMD EPYC).", "PBEsol single point (22 atoms, 32 k-points, spin-polarised): 10 s on 4 vCPUs (AMD EPYC).", "PBEsol single point (22 atoms, 128 k-points, spin-polarised): 12 s on 16 vCPUs (AMD EPYC).", "PBEsol DFPT Raman tensors and χ⁽²⁾ with their ground state (22 atoms, 4×4×4 k-mesh, 6×6×6 k-mesh for the field's response in a reduced basis, spin-polarised): 43 min on 16 vCPUs (AMD EPYC).", "PBEsol single point with band energies, 2 runs (22 atoms, 128 k-points, spin-polarised): 17 s (bands at 55 k-points) and 25 s (bands at 63 k-points) on 16 vCPUs (AMD EPYC).", "Together these used 15 vCPU-hours."]}}